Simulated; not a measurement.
{"formula": "Au4In3Ga", "space_group": "P2/c", "property": "plasma frequency and Fermi velocity", "method": {"name": "r²SCAN", "program": "The DFT code and BoltzTraP2 26.3.1", "known_error": "In our tests on 28 metals, its plasma frequencies missed the measured ones by 13% in the median and were mostly too high, most of all in the magnets Fe and FeSn, at 1.7 and 2.6 times the measured."}, "notes": ["BoltzTraP2 interpolated the bands from 10964 irreducible k-points. The sums over the Fermi surface are at 300 K, without spin–orbit coupling. The plasma frequency is Drude's, unscreened. All electrons are taken to have one mean free path λ, which isn't calculated. Correlations that make electrons heavier are left out."], "caution": "The crystal's structure or ground state is in some doubt; see the notes after the results.", "values": {"plasma_frequency_eV": 6.95, "rms_fermi_velocity_1e5_m_per_s": 11.1, "resistivity_times_mean_free_path_1e-16_ohm_m2": 11.8, "lowest_plasma_frequency_eV": 6.7, "highest_plasma_frequency_eV": 7.2, "resistivity_times_mean_free_path_along_best_axis_1e-16_ohm_m2": 10.9, "resistivity_times_mean_free_path_along_worst_axis_1e-16_ohm_m2": 12.8}, "structure": {"cell": {"a": 6.717, "b": 8.451, "c": 6.443, "beta": 113.68}, "sites": [["Au", "4g", 0.2963, 0.1578, 0.0657], ["Au", "4g", 0.2235, 0.3594, 0.4352], ["In", "2e", 0, 0.0559, 0.25], ["In", "2e", 0, 0.6434, 0.25], ["In", "2f", 0.5, 0.8578, 0.25], ["Ga", "2f", 0.5, 0.4531, 0.25]], "relaxed_in": "r²SCAN", "starting_structure": "a calculated one from the Alexandria database"}, "ground_state": {"method": "r²SCAN", "program": "dft", "energy_above_hull_meV_per_atom": 49, "magnetic_order": "none"}, "notes_on_the_results": {"notes": ["The plasma frequency is 7.20 eV along b, 6.93 along [10−1] and 6.70 along [101], with a root mean square of 6.95. On their own k-mesh, these sums have 0.32 states per eV and atom at the Fermi level.", "The resistivity times λ is 10.9 × 10⁻¹⁶ Ω m² along b, 11.9 at 12° from [10−1] and 12.8 at 9° from [101], with a harmonic mean of 11.8.", "The remaining notes are on the crystal's structure and ground state.", "The crystal's relaxation moved far from the starting structure."]}, "run_times": {"this_property": ["r²SCAN single point with band energies, 29 runs (16 atoms, 144 k-points): from 23 s (bands at 320 k-points) to 2.3 min (bands at 774 k-points) on 16 vCPUs, summing to 37 min.", "BoltzTraP2, band interpolation and Boltzmann transport, 4 runs (16 atoms, 9 bands): from 8 s (78 irreducible k-points) to 17 s (1,308 irreducible k-points) on 4 vCPUs (AMD EPYC), summing to 50 s.", "BoltzTraP2, band interpolation and Boltzmann transport, 2 runs (16 atoms, 9 bands): 44 s (3,867 irreducible k-points) and 5.8 min (10,964 irreducible k-points) on 32 vCPUs (AMD EPYC).", "Together these used 13 vCPU-hours."]}}